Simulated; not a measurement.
{"formula": "Zr6AgAu", "space_group": "I4/mmm", "property": "relaxed structure and formation energy", "method": {"name": "r²SCAN", "program": "dft", "known_error": "On alloys and other crystals with few anions or none in our tests, it missed measured formation enthalpies by 0.05 eV per atom and volumes by 1.5% on average. Its competing phases and elements may have used any of our builds. Put on one zero, their energies agreed within 0.13 meV per atom in nine of ten, but about one magnetic run in fifty ended in another state."}, "notes": ["A learned potential took the relaxation's first steps, and DFT finished it. No distortion of lower symmetry was looked for, except any that an order of spins or orbitals brings, so the crystal may be unstable against one.", "The values with spin–orbit coupling rest on a further run, with no atom moved. All the others leave it out.", "The hull is built from a list of measured and predicted phases of these elements, in the same method. Most of those were relaxed by a learned potential and then loosely by DFT, which in a few left the potential's cell as it was.", "In our tests the cohesive energies of 22 transition metals missed by 0.4 eV per atom on average, and a compound carries its elements' errors in proportion.", "The states at the Fermi level are averaged over about 0.1 eV.", "A label such as Zr1 counts that element's sites, in the structure's order.", "The formation energy is relative to ω-Zr (lower in r²SCAN than its usual form), fcc Ag and fcc Au.", "Our list of phases has no other structure of this formula, so none was compared."], "structure": {"cell": {"a": 4.546, "c": 16.695}, "sites": [["Zr", "4e", 0, 0, 0.2489], ["Zr", "8g", 0, 0.5, 0.1179], ["Ag", "2a", 0, 0, 0], ["Au", "2b", 0, 0, 0.5]], "relaxed_in": "r²SCAN", "before_relaxation": {"source": "a calculated one from the Alexandria database", "space_group": "I4/mmm", "cell": {"a": 4.549, "c": 16.811}, "sites": [["Zr", "4e", 0, 0, 0.2491], ["Zr", "8g", 0, 0.5, 0.119], ["Ag", "2a", 0, 0, 0], ["Au", "2b", 0, 0, 0.5]]}}, "values": {"formation_energy_eV_per_atom": -0.191, "energy_above_hull_meV_per_atom": 34, "cohesive_energy_eV_per_atom": 5.24, "band_gap_eV": 0.0, "states_at_fermi_level_per_eV_per_atom": 0.64, "unenhanced_sommerfeld_coefficient_mJ_per_K2_per_mol_of_atoms": 1.51, "density_g_per_cm3": 8.2, "volume_Å3_per_atom": 21.56, "magnetic_order": "none", "formation_energy_with_spin_orbit_eV_per_atom": -0.2, "band_gap_with_spin_orbit_eV": 0.0, "states_at_fermi_level_with_spin_orbit_per_eV_per_atom": 0.64, "dimensions_of_bonding": 3, "is_polar": false, "nearest_neighbours_Å": {"Zr–Ag": 3.01, "Zr–Au": 3.01, "Zr–Zr": 3.15}, "neighbours": {"Zr1": "12 Zr (4 at 3.15, 4 at 3.18 and 4 at 3.21 Å) [cuboctahedron]", "Zr2": "2 Ag at 3.01 Å, 2 Au at 3.01 Å and 8 Zr (2 at 3.15, 2 at 3.18 and 4 at 3.21 Å) [cuboctahedron]", "Ag": "8 Zr at 3.01 Å and 4 Au at 3.21 Å [cuboctahedron]", "Au": "8 Zr at 3.01 Å and 4 Ag at 3.21 Å [cuboctahedron]"}, "lowest_mixture_of_other_formulas": [{"formula": "Zr3Au", "space_group": "Pm-3n", "share_of_atoms": 0.5, "formation_energy_eV_per_atom": -0.375, "structure_is_from": "the Materials Project"}, {"formula": "Zr2Ag", "space_group": "I4/mmm", "share_of_atoms": 0.375, "formation_energy_eV_per_atom": -0.097, "structure_is_from": "the Materials Project"}, {"formula": "Zr", "share_of_atoms": 0.125}], "energy_above_that_mixture_meV_per_atom": 34}, "notes_on_the_results": {"notes": ["No lower state came from starting with parallel or opposed spins."]}, "run_times": {"relaxation_and_ground_state": ["The learned potential PET-MAD, first guess at the structure, which DFT may not use (8 atoms): 15 s on 4 vCPUs (AMD EPYC).", "r²SCAN single point, 11 runs: from 6 s (8 atoms, 243 k-points, light settings) to 27 s (16 atoms, 128 k-points, spin-polarised, light settings) on 4 vCPUs (AMD EPYC), summing to 2.4 min.", "r²SCAN single point (16 atoms, 128 k-points, spin-polarised, light settings): 17 s on 16 vCPUs (AMD EPYC).", "r²SCAN relaxation (8 atoms, 243 k-points, 5 steps): 15 s on 4 vCPUs (AMD EPYC).", "r²SCAN single point with band energies (8 atoms, 243 k-points, bands at 128 k-points): 15 s on 4 vCPUs (AMD EPYC).", "r²SCAN single point with density of states (8 atoms, 147 k-points, 1,176-point k-mesh for the density of states): 18 s on 4 vCPUs (AMD EPYC).", "r²SCAN+SOC single point with density of states (8 atoms, 147 k-points, 1,176-point k-mesh for the density of states): 18 s on 16 vCPUs (AMD EPYC).", "Together these used 23 vCPU-minutes."]}}